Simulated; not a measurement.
{"formula": "Tm2Mn12P7", "space_group": "P-6", "property": "Bader charges", "method": {"name": "r²SCAN, with Bader's analysis of the density", "program": "our DFT code", "known_error": "In our tests on ten compounds of lanthanides with 4f in the core, our DFT code's charge on the lanthanide was 0.03 to 0.08 e higher than VASP's, and no other element's differed by more."}, "notes": ["Sites are numbered by element in the order of the structure's list, and are given only where an element's atoms differ by 0.05 e or more.", "A Bader charge is not an oxidation state: in a salt it's usually smaller, and in an alloy it also counts how the atoms share the space.", "Our own script averages the atoms' charges, and gives any maximum of the density on a bond between two like atoms of a non-metal or metalloid to those atoms.", "Electrons between the atoms, as in an electride, count as an atom's unless the density has a maximum there.", "The remaining notes are on the crystal's structure and ground state.", "Tm is calculated as trivalent, with its 4f electrons held in the core, so their moment and levels are left out. Its PAW file is pslibrary's, regenerated with an added f projector that was set by agreement with VASP.", "r²SCAN can give a metal moments that are too large, or that the real one lacks, and can choose the wrong order.", "r²SCAN's large moments on Mn made several metals' volumes over 5% too large in our tests."], "caution": "The crystal's structure or ground state is in some doubt; see the notes after the results.", "values": {"mean_charges_e": {"Tm": 1.63, "Mn": 0.57, "P": -1.45}, "charges_of_unlike_sites_e": {"Mn1": 0.51, "Mn2": 0.5, "Mn3": 0.44, "Mn4": 0.83, "P1": -1.28, "P2": -1.47, "P3": -1.48}, "mean_basin_volumes_Å3": {"Tm": 14.1, "Mn": 11.3, "P": 18.1}}, "structure": {"cell": {"a": 9.599, "c": 3.645}, "sites": [["Tm", "1a", 0, 0, 0], ["Tm", "1d", "1/3", "2/3", 0.5], ["Mn", "3j", 0.0991, 0.3822, 0], ["Mn", "3j", 0.391, 0.2183, 0], ["Mn", "3k", 0.0518, 0.7652, 0.5], ["Mn", "3k", 0.5345, 0.1038, 0.5], ["P", "1e", "2/3", "1/3", 0], ["P", "3j", 0.0849, 0.6208, 0], ["P", "3k", 0.2465, 0.0443, 0.5]], "relaxed_in": "r²SCAN", "starting_structure": "a calculated one from the Materials Project"}, "ground_state": {"method": "r²SCAN", "program": "our DFT code", "energy_above_hull_meV_per_atom": 0, "magnetic_order_without_4f_moments": "antiferromagnetic"}, "notes_on_the_results": {"notes": ["The remaining notes are on the crystal's structure and ground state.", "A non-collinear magnetic order, of which none was calculated, is likely to be lower.", "In its magnetic order, a distortion strains the crystal by up to 0.3% and shifts atoms by up to 0.04 Å, which is averaged out in the structure that is given."]}, "run_times": {"this_property": ["Our DFT code, r²SCAN single point with Bader charges (42 atoms, 160 k-points, spin-polarised): 11 min on 16 vCPUs (AMD EPYC)."]}}